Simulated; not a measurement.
{"material": "amorphous Co₃₅Fe₃₀P₂₃Si₁₂", "nominal_atomic_percent": {"Co": 35.0, "Fe": 30.0, "P": 23.0, "Si": 12.0}, "how_its_cells_were_made": "The learned potential PET-OMat-S 1.0 cooled 4 melts of about 100 atoms (starting temperature 1500 to 1600 K) at 16 to 18 K/ps, with its pressure corrected to DFT's, to 45% of their starting temperature, and then to 300 K in a few ps. VASP, in r²SCAN at one k-point, with collinear spin from a ferromagnetic start, then relaxed each glass's atoms and volume at 0 K. So fast a quench leaves more disorder than a real glass has, and the composition may really crystallise or unmix.", "cell": "Number 2 of 4. One cell's values scatter about the glass's.", "atoms_in_the_cell": {"Co": 35, "Fe": 30, "P": 23, "Si": 12}, "structure": {"method": "A learned potential's quench, relaxed in r²SCAN by VASP.", "cubic_cell_side_angstrom": 10.433, "positions_angstrom": {"Co": [[4.48, 2.28, 6.58], [6.95, 4.57, 10.25], [8.82, 4.28, 8.23], [4.72, 9.78, 1.84], [9.67, 1.85, 8.47], [4.94, 6.71, 7.71], [5.95, 4.3, 5.27], [0.13, 7.07, 4.74], [3.36, 0.04, 7.06], [2.38, 5.57, 0.08], [6.71, 8.28, 4.88], [9.71, 10.06, 7.13], [0.3, 4.79, 9.73], [2.74, 8.15, 7.56], [10.37, 3.14, 5.29], [2.67, 10.06, 3.43], [6.56, 1.99, 0.39], [0.5, 0.17, 1.76], [5.63, 5.57, 1.65], [3.4, 4.14, 1.98], [5.72, 3.28, 2.81], [2.45, 3.49, 8.69], [5.67, 0.04, 5.88], [7.27, 1.99, 6.92], [8.87, 3.19, 0.34], [8.1, 6.21, 4.81], [7.95, 2.7, 4.44], [2.13, 5.74, 7.8], [2.94, 7.94, 1.17], [3.85, 5.83, 5.41], [7.85, 0.32, 9.1], [10.28, 5.34, 6.4], [6.35, 0.92, 3.2], [4.17, 1.36, 0.25], [4.77, 7.51, 3.17]], "Fe": [[9.51, 6.85, 2.47], [3.68, 3.18, 4.34], [0.35, 8.85, 3.39], [8.41, 0.61, 1.18], [8.06, 4.75, 2.4], [2.4, 7.66, 3.75], [2.0, 2.0, 1.98], [4.09, 8.34, 5.48], [1.67, 1.17, 9.85], [1.28, 1.53, 7.06], [8.85, 8.27, 8.63], [2.15, 3.71, 6.09], [1.62, 5.17, 4.05], [6.47, 4.57, 7.67], [3.69, 9.56, 9.56], [5.16, 2.96, 8.89], [6.3, 8.59, 9.19], [1.58, 9.4, 5.63], [0.29, 7.84, 7.13], [7.24, 9.12, 2.43], [5.58, 0.63, 8.35], [9.87, 2.37, 2.69], [0.99, 7.56, 9.54], [7.83, 6.63, 7.19], [4.54, 5.17, 9.61], [7.53, 6.98, 0.65], [0.48, 0.79, 4.37], [10.16, 9.84, 9.86], [8.01, 0.04, 5.01], [0.5, 4.52, 1.87]], "P": [[9.09, 5.39, 0.54], [5.9, 10.35, 0.14], [8.2, 9.01, 0.27], [9.87, 6.26, 8.38], [1.47, 2.99, 3.82], [9.32, 1.49, 6.09], [7.53, 2.65, 9.0], [5.24, 9.56, 3.91], [0.7, 8.42, 1.2], [5.04, 3.55, 0.67], [5.99, 6.46, 5.75], [9.14, 10.31, 3.12], [3.41, 1.53, 8.57], [2.35, 6.06, 2.13], [1.98, 6.88, 5.88], [7.7, 2.54, 2.19], [4.84, 8.96, 7.55], [5.93, 2.08, 4.98], [6.64, 6.37, 9.11], [10.2, 1.57, 0.27], [4.66, 5.13, 3.53], [1.9, 3.44, 0.32], [0.48, 3.65, 7.71]], "Si": [[2.61, 10.24, 1.09], [8.97, 8.4, 5.48], [4.17, 1.52, 2.61], [7.04, 6.87, 2.95], [3.41, 7.25, 9.46], [9.72, 4.88, 4.02], [2.86, 1.13, 5.18], [8.24, 4.28, 6.01], [7.35, 9.55, 7.15], [4.11, 4.47, 7.25], [1.4, 9.82, 8.23], [5.28, 7.78, 0.86]]}}, "density": {"method": "The volume that VASP's r²SCAN gave after the learned potential's quench.", "known_error": "Against 31 measured amorphous metals it was 3% high on average, and its root-mean-square error in a change was 9%.", "g_per_cm3": 7.0}}